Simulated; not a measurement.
{"property": "formation energy and charge levels of a defect in a 2D semiconductor or insulator", "host": "monolayer WS₂ (2H)", "formula": "WS2", "defect": "Nb on a site of W beside Cl on a site of S", "symbol": "Nb_W–Cl_S", "series": ["Atoms on a site of W, beside Cl on a site of S, in monolayer WS₂, with what is put in changing", "Monolayers with Nb on the site of a cation beside Cl on the site of an anion, with the host changing"], "method": "Plane-wave PAW DFT in our DFT code, on a free-standing monolayer that repeats only in its plane, with no symmetry and no vibrations. r²SCAN+rVV10 made 65 rough relaxations in a cell of 48 sites at one k-point, from different sites, remade bonds, random moves and net spins, and from the lowest neutral shapes among 120 relaxations in the learned potential PET-MAD and in another. r²SCAN+rVV10 relaxed the lowest few at each charge in the main cell of 108 sites at Γ, and HSE06, which has no dispersion here, relaxed the lowest few of those, and each charge's shape at the next. r²SCAN+rVV10 also tried HSE06's lowest. rev-vdW-DF2 relaxed only r²SCAN+rVV10's lowest, or failing that HSE06's. Each of these three functionals has its own lattice, which is held. Forces were brought under 0.025 eV/Å. The charges from −2 to +2 were tried. The screened hybrid is a single point on HSE06's structure. It is r²SCAN with a share of exact exchange that follows the sheet's calculated screening, from 7% at short range to 100% at long range. Spin–orbit coupling is only in the values that name it, which are single points with any moment along the normal. Each listed charge's lowest state in the main cell was tested by our DFT code's search for lower electronic states. A charged cell is corrected to a lone defect by our own form of the dielectric-slab correction (after Komsa and others, Phys. Rev. X 4, 031044), with r²SCAN+rVV10's static polarisabilities and the far atoms' potentials.", "lab_check_and_known_error": "This kind missed its lab check for levels, sites and ionisation energies, and passed it for the type of doping. The levels were measured by tunnelling in Mo and W dichalcogenides on substrates, while these sheets are free, and are themselves uncertain by 0.1 to 0.35 eV. With spin–orbit shifts added, HSE06's one-electron levels missed 21 measured depths by 0.30 eV on average (14% of the gap, against a mark of 10%), mostly by being shallower, and ordered 87% of clearly different pairs rightly. Its charge transition levels missed 12 by 0.29 eV (15%), the screened hybrid's by 0.27 (14%), and both ordered only 55% rightly. HSE06 had the measured type of doping in 24 of 26 cases, and the site, shape or spin in 10 of 14, some of them measured on thicker crystals, and two hosts' ionisation energies missed by 3% on average. Before doubtful measurements were set aside those were 25 of 29, 10 of 15 and, for three hosts, 6%. No formation energy was checked against a measurement. In r²SCAN+rVV10, and mostly in Mo and W dichalcogenides, a cell about twice as large moved formation energies and levels by 0.02 eV on average (under 1% of the mean energy or gap), though a shallow carrier's can move by 0.2. In that functional VASP repeated 49 formation energies to 0.02 eV on average (0.7% of their mean size), and 99 levels to under 0.01 eV (0.3% of the gap). In 59 cases from across this kind, a search with three times the starts found an HSE06 state that was over 0.1 eV lower (4% of a typical gap) at 10 of 195 charges, by up to 0.85 eV, though at none in a Mo or W dichalcogenide.", "definitions": "A defect counts as named while its guests stay near their sites and no other atom leaves its own by most of a bond. Other defects of the same atoms, such as swaps, weren't searched in full. Charge transition levels are thermodynamic, between the lowest shapes and spins found at each charge, and include the weakly screened energy of charging a sheet in vacuum. Of the band gaps, only the screened hybrid's and G₀W₀'s have that energy too, so a level just beyond another method's edge (a negative depth) can be inside a free sheet's gap. The screened hybrid's depths can be a few tenths of an eV too large, as its gap is mostly wider than G₀W₀'s and lacks spin–orbit coupling. A substrate or a dielectric would narrow the gap, and make donors and acceptors shallower. A carrier spreads over the cell if its mean weight on the outer half of the atoms is over 60% of that on all. A charge that is only such a carrier isn't counted, and a method that doesn't hold a charge has no value for its levels. A defect that is positive at mid-gap acts as a donor, and one that is negative as an acceptor, while a neutral one may still be a deep trap. There two charges are given where a level lies within 0.1 eV, and a neutral defect's spread carrier counts as given up. The screening length is 2π times the in-plane polarisability. One-electron levels are Kohn–Sham eigenvalues above that method's valence band, aligned by the far atoms with no charge correction. They're among the ten bands on either side of the last filled one, less those that spread over the cell. Without spin or spin–orbit coupling each holds two electrons. HSE06's solid reservoirs have r²SCAN+rVV10's cells, which are scaled to its own minimum unless they hold layers, chains or molecules. In a limit that is rich in one of the host's elements, the monolayer sets the other's, and no further compound is considered. A method in which the monolayer is unstable against its elements has no such limits. Heights count from the bent sheet, and nearest atoms are in Å from the defect's middle, with z along the normal. Moments are Hirshfeld's. A small v is a vacancy.", "notes": ["Nb_W–Cl_S(-1) is counted, in r²SCAN+rVV10 and the runs that start from it, with another shape. There: One Nb lies on a site of W, with 5 S at 2.44 Å, 1 Cl at 2.52 Å and 6 W at 3.16 (×2), 3.18 (×2) and 3.25 (×2) Å. One Cl lies 0.12 Å outwards from a site of S, with 1 Nb at 2.52 Å and 2 W at 2.54 Å. The two sites are 2.40 Å apart. The Nb and the Cl are 2.52 Å apart.", "At the charge +2, r²SCAN+rVV10 didn't hold a further hole at the defect.", "At the charge +1, HSE06 didn't hold a further hole at the defect.", "In HSE06 the level to the charge -2 lies well inside the conduction band, and isn't listed."], "host_values": {"lattice_constants_Å": {"HSE06": [3.159], "r²SCAN+rVV10": [3.17], "rev-vdW-DF2": [3.173]}, "bonds_in_HSE06_Å": {"W–S": [2.4]}, "band_gap_eV": {"HSE06": 2.36, "screened hybrid": 2.93, "r²SCAN+rVV10": 1.97, "rev-vdW-DF2": 1.86, "r²SCAN+rVV10 with spin–orbit coupling": 1.71, "G₀W₀ from r²SCAN, on HSE06's structure": 2.7}, "valence_band_from_the_vacuum_eV": {"HSE06": -6.11, "screened hybrid": -6.43, "r²SCAN+rVV10": -5.95, "rev-vdW-DF2": -5.93, "r²SCAN+rVV10 with spin–orbit coupling": -5.72}, "static_screening_length_in_r²SCAN+rVV10_Å": 37.7, "formation_energy_eV_per_formula_unit": {"HSE06": -2.74, "r²SCAN+rVV10": -2.55, "rev-vdW-DF2": -2.49}}, "formation_energy_when_neutral_eV": {"from bcc Nb, Cl₂ gas, bcc W and α-S": {"HSE06": -0.91, "r²SCAN+rVV10": -1.18, "rev-vdW-DF2": -0.92}, "on the two limits": "They are lower bounds, since a guest's own compounds with the host's elements may form first, which can raise them by several eV.", "W-rich, with Nb from bcc Nb and Cl from Cl₂ gas": {"HSE06": -2.29, "r²SCAN+rVV10": -2.46, "rev-vdW-DF2": -2.16}, "S-rich, with Nb from bcc Nb and Cl from Cl₂ gas": {"HSE06": -3.66, "r²SCAN+rVV10": -3.73, "rev-vdW-DF2": -3.41}}, "energy_to_part_it_into_its_two_neutral_defects_eV": {"HSE06": 2.18, "r²SCAN+rVV10": 2.04, "rev-vdW-DF2": 1.99}, "charge_with_the_Fermi_level_at_mid_gap": {"HSE06": "0", "screened hybrid": "0", "r²SCAN+rVV10": "0", "rev-vdW-DF2": "0"}, "charges_stable_within_the_gap": {"HSE06": [0], "screened hybrid": [0, -1]}, "charge_transition_levels": [{"transition": "(0/-1)", "caution": "Some of these results are doubtful; see the notes after them.", "from_the_vacuum_eV": {"HSE06": -3.61, "screened hybrid": -3.65, "r²SCAN+rVV10": -3.68, "rev-vdW-DF2": -3.76, "r²SCAN+rVV10 with spin–orbit coupling": -3.71}, "above_the_valence_band_eV": {"HSE06": 2.51, "screened hybrid": 2.78, "r²SCAN+rVV10": 2.27, "rev-vdW-DF2": 2.17, "r²SCAN+rVV10 with spin–orbit coupling": 2.01}, "below_the_conduction_band_eV": {"HSE06": -0.15, "screened hybrid": 0.15, "r²SCAN+rVV10": -0.29, "rev-vdW-DF2": -0.3, "r²SCAN+rVV10 with spin–orbit coupling": -0.3}, "notes_on_the_results": {"caution": ["At the charge -1, r²SCAN+rVV10 has another shape or spin than HSE06, and rev-vdW-DF2 starts from that."]}}], "agreement_of_the_methods": "HSE06, r²SCAN+rVV10 and rev-vdW-DF2 agree on the sign of the formation energy from the elements, and span 0.27 eV, or 23% of the largest. HSE06, screened hybrid, r²SCAN+rVV10 and rev-vdW-DF2 agree on its charge at mid-gap. From the vacuum, the 4 functionals' (0/-1) levels span 0.15 eV, or 6% of HSE06's gap.", "states": [{"charge": 0, "method": "HSE06", "net_spin_μB": 0, "structure": "One Nb lies on a site of W, with 5 S at 2.43 Å, 1 Cl at 2.50 Å and 6 W at 3.15 (×2), 3.17 (×2) and 3.21 (×2) Å. One Cl lies 0.08 Å outwards from a site of S, with 2 W at 2.46 Å and 1 Nb at 2.50 Å. The two sites are 2.40 Å apart. The Nb and the Cl are 2.49 Å apart.", "Bader_charges_e": ["Nb +1.67", "Cl -0.56"], "one_electron_levels_in_the_gap_eV": {"HSE06": [], "r²SCAN+rVV10 with spin–orbit coupling": []}, "nearest_atoms": ["Nb 0.00 -0.94 0.01", "Cl 0.00 0.94 1.65", "S 0.00 0.94 -1.52", "W -1.60 1.84 0.02", "W 1.60 1.84 0.01", "S -1.60 -1.85 -1.56", "S 1.60 -1.85 -1.57", "S 1.62 -1.86 1.58", "S -1.62 -1.86 1.59", "S 1.59 3.66 1.57", "S -1.59 3.66 1.57", "W 1.59 -3.67 0.01", "W -1.59 -3.67 0.01", "W 3.17 -0.92 0.00", "W -3.17 -0.91 0.01", "S -3.18 0.90 1.57", "S 3.18 0.90 1.56"]}, {"charge": -1, "method": "HSE06", "net_spin_μB": 1, "structure": "One Nb lies 0.06 Å along the normal from a site of W, with 5 S at 2.44 Å, 1 Cl at 2.53 Å and 6 W at 3.17 (×5) and 3.25 Å. One Cl lies 0.30 Å outwards and 0.20 Å sideways from a site of S, with 2 W at 2.49 and 2.89 Å and 1 Nb at 2.53 Å. The two sites are 2.40 Å apart. The Nb and the Cl are 2.53 Å apart.", "largest_moments_μB": ["W 0.64", "Cl 0.11", "W 0.08"], "Bader_charges_e": ["Nb +1.67", "Cl -0.59"], "one_electron_levels_in_the_gap_eV": {"HSE06": ["0.00: up, filled, 52% on W, 41% on S, 7% on Nb", "1.33: up, filled, 57% on W, 26% on S, 13% on Cl", "0.04: down, filled, 58% on W, 37% on S, 5% on Nb", "0.15: down, filled, 60% on W, 31% on S, 8% on Nb"], "r²SCAN+rVV10 with spin–orbit coupling": ["1.58: filled"]}, "charge_correction_eV": 0.78, "nearest_atoms": ["Nb 0.09 -0.89 0.08", "Cl -0.09 0.89 1.87", "W -1.51 1.86 0.07", "S 0.08 0.97 -1.50", "S 1.68 -1.81 -1.54", "S -1.50 -1.80 -1.52", "S 1.73 -1.82 1.61", "S -1.54 -1.84 1.62", "W 1.76 1.90 -0.11", "S -3.11 0.94 1.60", "S 3.25 0.96 1.52", "S 1.70 3.66 1.52", "S -1.48 3.71 1.59", "W 3.27 -0.88 0.00", "W 1.69 -3.63 0.03", "W -1.50 -3.63 0.03", "W -3.08 -0.88 0.04"], "next_states_found": [{"higher_by_eV": {"HSE06": 0.06}, "net_spin_μB": 1, "structure": "One Nb lies on a site of W, with 5 S at 2.43 Å, 1 Cl at 2.51 Å and 6 W at 3.17 (×4) and 3.23 (×2) Å. One Cl lies 0.13 Å outwards and 0.05 Å sideways from a site of S, with 1 Nb at 2.51 Å and 2 W at 2.54 Å. The two sites are 2.40 Å apart. The Nb and the Cl are 2.51 Å apart."}]}], "run_times": ["r²SCAN+rVV10 single point in our DFT code (48 atoms): 13 s on 4 vCPUs (AMD EPYC).", "r²SCAN+rVV10 rough relaxations of the search, up to eight in turn, in our DFT code, 17 runs (48 atoms): 38 to 1,016 s each on 4 vCPUs (AMD EPYC 9755).", "relaxations with a learned potential, and not DFT (48 atoms): 6 s on one shared H100.", "relaxations with the learned potential PET-MAD, and not DFT (48 atoms): 131 s on 16 vCPUs (Intel Xeon).", "r²SCAN+rVV10 single point in our DFT code, 5 runs (108 atoms): 21 to 87 s each on 16 vCPUs (AMD EPYC, AMD EPYC 9755, Intel Xeon 6975P-C).", "r²SCAN+rVV10 relaxation in our DFT code, 9 runs (108 atoms): 61 to 220 s each on 16 vCPUs (AMD EPYC 9755, Intel Xeon 6975P-C, Intel Xeon Platinum 8488C).", "HSE06 single point in our DFT code (108 atoms): 15 s on one H200.", "HSE06 relaxation in our DFT code, 9 runs (108 atoms): 11 to 24 s each on one H100.", "HSE06 search for a lower electronic state in our DFT code, 4 runs (108 atoms): 32 to 52 s each on one H100.", "r²SCAN+rVV10 search for a lower electronic state in our DFT code, 4 runs (108 atoms): 335 to 501 s each on 16 vCPUs (Intel Xeon 6975P-C, Intel Xeon Platinum 8259CL).", "screened hybrid single point in our DFT code (108 atoms): 20 s on one H200.", "screened hybrid single point with a search for a lower electronic state in our DFT code, 3 runs (108 atoms): 34 to 76 s each on one H100.", "rev-vdW-DF2 single point in our DFT code (108 atoms): 19 s on 16 vCPUs (AMD EPYC).", "rev-vdW-DF2 relaxation with a search for a lower electronic state in our DFT code, 3 runs (108 atoms): 71 to 169 s each on 16 vCPUs (AMD EPYC 9755, Intel Xeon 6975P-C).", "r²SCAN+rVV10 spin–orbit single point in our DFT code (108 atoms): 9 s on one H200.", "r²SCAN+rVV10 spin–orbit single point with a search for a lower electronic state in our DFT code, 3 runs (108 atoms): 17 to 34 s each on one H100."]}